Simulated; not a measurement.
{"formula": "Sr3PbTe4", "space_group": "Pmmm", "property": "refractive index and optical absorption", "method": {"name": "r²SCAN+rVV10 by independent particles, moved to HSE06's gap, without excitons, local fields, phonons or spin–orbit coupling", "program": "dft", "known_error": "In our tests on 54 crystals with direct gaps over 1.2 eV, it missed the refractive index measured below the gap by 3% on average, while Abbe numbers were about a quarter too high, and absorption near the edge was often only half the measured."}, "notes": ["If p, d or f levels of Pb and Te form a band edge, spin–orbit coupling mixes them, which can shrink the spread between polarisations.", "The onsets share the error of HSE06's gap. In our tests on 56 compounds of Tl, Pb or Bi, HSE06 without spin–orbit coupling missed the measured gap by 0.5 eV on average, and was usually too wide.", "Coordinates of k are in the reciprocal axes of the conventional cell.", "The remaining notes are on the crystal's structure and ground state.", "Without spin–orbit coupling, the gap in r²SCAN+rVV10 of a compound of Pb, Bi or Po can be far wider than the real one, as it is in PbTe and Bi₂Te₃.", "With spin–orbit coupling a gap in r²SCAN+rVV10 is usually too narrow, so it needn't be nearer the real one than the gap without."], "caution": "Some of these results are doubtful; see the notes after them.", "structure": {"cell": {"a": 4.687, "b": 6.623, "c": 9.388}, "sites": [["Sr", "1a", 0, 0, 0], ["Sr", "2t", 0.5, 0.5, 0.2515], ["Pb", "1c", 0, 0, 0.5], ["Te", "1e", 0, 0.5, 0], ["Te", "1g", 0, 0.5, 0.5], ["Te", "2s", 0.5, 0, 0.2538]], "relaxed_in": "r²SCAN+rVV10", "starting_structure": "a guess, made by putting other elements into another crystal's structure, and relaxing or resizing it with learned potentials"}, "values": {"refractive_index_at_long_wavelengths": 2.74, "electronic_permittivity": 7.51, "refractive_index_at_589_nm": 3.37, "refractive_index_at_589_nm_by_polarisation": {"along a": 3.01, "along b": 4.02, "along c": 2.96}, "birefringence_at_long_wavelengths": 0.219, "birefringence_at_589_nm": 1.068, "abbe_number": null, "onset_of_direct_absorption_at_1_per_μm_eV": 2.18, "onset_above_band_gap_eV": 0.0, "onset_of_direct_absorption_at_10_per_μm_eV": 2.27, "direct_absorption_at_589_nm_per_μm": 0, "efficiency_of_an_ideal_solar_cell_0.5_μm_thick_by_direct_absorption_percent": 18.9}, "ground_state": {"method": "r²SCAN+rVV10", "program": "dft", "energy_above_hull_meV_per_atom": 12, "magnetic_order": "none"}, "notes_on_the_results": {"notes": ["Every transition is moved up by 0.22 eV, which makes the least direct gap 2.18 eV, as in HSE06. That is also its band gap.", "The transition across r²SCAN+rVV10's least direct gap, at the zone-boundary point k = (0.5, 0.5, 0), is allowed: its Kane energy 2|p|²/m is 8.65 eV, as a mean over polarisations (0.00 along a, 26 along b and 0.00 along c).", "Some polarisation reaches 1 per μm at 2.18 eV, and at 2.90 eV all of them do, a spread of 0.72 eV. By axis, it is first reached at 2.90 eV along a, 2.18 eV along b and 2.79 eV along c.", "Up to 9 eV, the mean ε₂, smoothed by 0.1 eV, has peaks of 5.6 at 2.6 eV and 13 at 4.2 eV.", "The mean index rises by 0.3893 from 656 to 486 nm, for an Abbe number of 6.1, which doesn't count, since the crystal absorbs at or near those wavelengths.", "Sunlight (AM1.5G) offers 11.0 mA/cm² above the band gap of 2.18 eV, of which a film 500 nm thick on a mirror, with no reflection at its front, absorbs 10.9. With only the radiative loss of a perfect absorber with that gap, a film's efficiency would be 18.9%.", "Spin–orbit coupling, which is left out, narrows the least direct gap by 0.37 eV, and may move the onsets by as much. The absorption at 589 nm could then be much stronger. A solar cell's efficiency could be far from this one."]}, "run_times": {"this_property": ["HSE06 single point with band energies (8 atoms, 32 k-points, bands at 5 k-points): 21 s on 16 vCPUs (Intel Xeon).", "r²SCAN+rVV10 single point with independent-particle optics (8 atoms, 60 k-points, 30-point k-mesh for the optics, 119 bands, k·p interpolation between the k-points): 91 s on 4 vCPUs (Intel Xeon).", "r²SCAN+rVV10 single point with independent-particle optics (8 atoms, 60 k-points, 1 k-point for the optics, 33 empty bands): 32 s on 4 vCPUs (Intel Xeon).", "Together these used 14 vCPU-minutes."]}}